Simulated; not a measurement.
{"formula": "CdGeAs2", "space_group": "I-42d", "property": "point defect", "of": {"defect": "C on As's site"}, "method": {"name": "HSE06 supercell at one k-point, with the atoms held where r²SCAN+rVV10 left them after a search in PBEsol, and corrected for its size", "program": "VASP 6.6.1, with our DFT code for the band gap and the permittivities, and pydefect 0.10.1 for the correction", "known_error": "Only two deep acceptors' levels were checked, which were 0.06 and 0.13 eV deeper than measured."}, "notes": ["Charges from +1 to −1 were calculated, in a supercell of 48 atoms whose images lie 11.0 Å apart. There, at one mean-value k-point, away from Γ, VASP relaxed eight defect structures with PBEsol, and then, with r²SCAN+rVV10, the best at each charge that the defect held. A relaxation stops, often at its first step in the second functional, once it is predicted to gain under 4 meV more in the first or 8 meV in the second, and that gain is counted. One that runs out of steps may have up to 50 meV left. The size correction (after Kumagai and Oba) uses a static permittivity of 15.2 to 15.7 by axis, from our DFT code's perturbation theory with r²SCAN. That functional gives this crystal a direct gap of only 0.18 eV, so the permittivity is a rough one, from a coarse k-mesh that avoids the points of high symmetry.", "Only the nearest neighbours are listed, so longer bonds may be left out.", "A shallow level's depth isn't the hybrid's own, since the model takes its mass and permittivity from the study in r²SCAN."], "caution": "Some of these results are doubtful; see the notes after them.", "structure": {"cell": {"a": 5.957, "c": 11.236}, "sites": [["Cd", "4a", 0, 0, 0], ["Ge", "4b", 0, 0, 0.5], ["As", "8d", 0.2784, 0.25, 0.125]], "relaxed_in": "r²SCAN+rVV10", "starting_structure": "a calculated one from the Materials Project"}, "values": {"host_band_gap_eV": 0.52, "stable_charges": [0, -1], "transition_levels": [{"charges": "0/-1", "above_valence_band_eV": 0.01, "below_conduction_band_eV": 0.51, "kind": "shallow acceptor"}]}, "ground_state": {"method": "r²SCAN+rVV10", "program": "our DFT code", "energy_above_hull_meV_per_atom": 0, "magnetic_order": "none"}, "notes_on_the_results": {"notes": ["VASP then ran HSE06 on two of the defect's structures and on the perfect cell, with the atoms held. Those are the states that were stable in r²SCAN or might become so, and the hybrid hasn't tested any other charge. The valence-band top is the perfect cell's highest level, moved by r²SCAN's step from its k-point to the true top, and the gap of 0.5 eV is HSE06's by our DFT code.", "As the Fermi level rises through the gap, the defect's charge goes from 0 to −1. (0/−1) is shallow: no deeper state of its hole was found, and a hydrogen-like model with a calculated band mass of 0.23 free-electron masses binds it by roughly 0.013 eV. No positive state was found to be stable in the gap.", "Counting from the valence-band top, the study from r²SCAN+rVV10's energies, in the same gap, has (0/−1) shallow, about 0.013 eV from the valence-band top by a hydrogen-like model.", "At a charge of −1, it has 2 Ge at 1.97 Å and 2 Cd at 2.28 Å, where As had 2 Ge at 2.44 Å and 2 Cd at 2.63 Å.", "In HSE06 some of the charge is in a band at a charge of 0, so that state is left out.", "These further numbers aren't settled. A state at a charge of 0 isn't counted, since some of the charge is in a band. If it is counted, then by HSE06's own states, at 0 and −1, (0/−1) lies 0.13 eV inside the valence band. The energy of so spread a hole depends on the cell. At its one k-point, the perfect crystal's highest filled level lies 0.42 eV below the valence-band top, and the hole gains up to 0.11 eV by exchange with itself.", "The remaining notes are on the crystal's structure and ground state.", "In r²SCAN+rVV10, a gap as narrow as this crystal's is often half the real one, or less."]}, "run_times": {"this_property": ["Our DFT code, r²SCAN single point, 2 runs (8 atoms): 5 s (75 k-points) and 8 s (200 k-points) on 4 vCPUs (AMD EPYC).", "Our DFT code, r²SCAN single point with band energies, 4 runs (8 atoms): from 6 s (147 k-points, bands at 3 k-points) to 13 s (5×5×5 k-mesh, bands at 4 k-points) on 4 vCPUs (AMD EPYC), summing to 39 s.", "Our DFT code, HSE06 single point (8 atoms, 75 k-points): 23 s on 16 vCPUs (AMD EPYC).", "Our DFT code, HSE06 single point with band energies (8 atoms, 75 k-points, bands at 3 k-points): 57 s on 16 vCPUs (AMD EPYC).", "Our DFT code, r²SCAN DFPT permittivity and Born charges with their ground state (8 atoms, 75 k-points): 13 min on 4 vCPUs (AMD EPYC).", "Our DFT code, r²SCAN DFPT Γ-point phonons with their ground state (8 atoms, 75 k-points): 9.9 min on 16 vCPUs (AMD EPYC).", "pydefect, finite-size charge corrections, 8 runs: 2 to 3 s each on 4 vCPUs (AMD EPYC), summing to 19 s.", "Its runs, timed or not, include those on the perfect crystal, and the semilocal search for the defect's structures."]}}